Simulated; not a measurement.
{"formula": "PtAlTe4", "space_group": "C2/m", "property": "relaxed structure and formation energy", "method": {"name": "r²SCAN+rVV10", "program": "dft", "known_error": "On layered crystals in our tests, it missed measured formation enthalpies by 0.08 eV per atom and volumes by 1.9% on average. Its competing phases and elements may have used any of our builds. Put on one zero, their energies agreed within 0.13 meV per atom in nine of ten, but about one magnetic run in fifty ended in another state."}, "notes": ["A learned potential took the relaxation's first steps, and DFT finished it. No distortion of lower symmetry was looked for, except any that an order of spins or orbitals brings, so the crystal may be unstable against one.", "The values with spin–orbit coupling rest on a further run, with no atom moved. All the others leave it out.", "The hull is built from a list of measured and predicted phases of these elements, in the same method. Most of those were relaxed by a learned potential and then loosely by DFT, which in a few left the potential's cell as it was.", "In our tests the cohesive energies of 22 transition metals missed by 0.4 eV per atom on average, and a compound carries its elements' errors in proportion.", "The states at the Fermi level are averaged over about 0.1 eV.", "A label such as Te1 counts that element's sites, in the structure's order.", "The formation energy is relative to fcc Pt, fcc Al and trigonal Te.", "Our list of phases has no other structure of this formula, so none was compared."], "values": {"formation_energy_eV_per_atom": -0.386, "energy_above_hull_meV_per_atom": 49, "cohesive_energy_eV_per_atom": 3.7, "band_gap_eV": 0.0, "states_at_fermi_level_per_eV_per_atom": 0.37, "unenhanced_sommerfeld_coefficient_mJ_per_K2_per_mol_of_atoms": 0.88, "density_g_per_cm3": 7.75, "volume_Å3_per_atom": 26.15, "magnetic_order": "none", "formation_energy_with_spin_orbit_eV_per_atom": -0.377, "band_gap_with_spin_orbit_eV": 0.0, "states_at_fermi_level_with_spin_orbit_per_eV_per_atom": 0.35, "dimensions_of_bonding": 2, "is_polar": false, "nearest_neighbours_Å": {"Pt–Te": 2.7, "Al–Te": 2.76}, "neighbours": {"Pt": "6 Te at 2.70 Å [PtTe₆ octahedron, angles 83 to 97°]", "Al": "6 Te (2 at 2.76 and 4 at 2.78 Å) [AlTe₆ octahedron, angles 84 to 96°]", "Te1": "1 Pt at 2.70 Å and 2 Al at 2.78 Å", "Te2": "2 Pt at 2.70 Å and 1 Al at 2.76 Å"}, "lowest_mixture_of_other_formulas": [{"formula": "PtTe2", "space_group": "P-3m1", "share_of_atoms": 0.5, "formation_energy_eV_per_atom": -0.427, "structure_is_from": "the Materials Project"}, {"formula": "Al2Te5", "space_group": "C2/m", "share_of_atoms": 0.292, "formation_energy_eV_per_atom": -0.384, "structure_is_from": "the Materials Project"}, {"formula": "Al2Te3", "space_group": "P2_1/c", "share_of_atoms": 0.208, "formation_energy_eV_per_atom": -0.526, "structure_is_from": "the Materials Project"}], "energy_above_that_mixture_meV_per_atom": 49}, "structure": {"cell": {"a": 13.124, "b": 4.047, "c": 6.921, "beta": 121.4}, "sites": [["Pt", "2a", 0, 0, 0], ["Al", "2d", 0, 0.5, 0.5], ["Te", "4i", 0.1316, 0, 0.4565], ["Te", "4i", 0.3732, 0, 0.0332]], "relaxed_in": "r²SCAN+rVV10", "before_relaxation": {"source": "a calculated one from the Alexandria database", "space_group": "C2/m", "cell": {"a": 13.196, "b": 4.093, "c": 6.986, "beta": 121.46}, "sites": [["Pt", "2a", 0, 0, 0], ["Al", "2d", 0, 0.5, 0.5], ["Te", "4i", 0.1323, 0, 0.4569], ["Te", "4i", 0.3735, 0, 0.034]]}}, "notes_on_the_results": {"notes": ["Through its 6 Te, Pt shares edges with 2 Pt and 4 Al. Through its 6 Te, Al shares edges with 4 Pt and 2 Al.", "The strongest bonds, judged by their lengths, form layers, and the shortest contact between those is Te–Te at 3.49 Å.", "No lower state came from starting with parallel spins."]}, "run_times": {"relaxation_and_ground_state": ["The learned potential PET-MAD, first guess at the structure, which DFT may not use (6 atoms): 8 s on 4 vCPUs (Intel Xeon).", "r²SCAN+rVV10 single point, 2 runs (6 atoms): 11 s (225 k-points, light settings) and 21 s (60 k-points, spin-polarised) on 4 vCPUs (AMD EPYC).", "r²SCAN+rVV10 single point, 2 runs (6 atoms, 225 k-points, spin-polarised, light settings): 7 to 8 s each on 16 vCPUs (AMD EPYC).", "r²SCAN+rVV10 relaxation, 2 runs (6 atoms): 14 s (240 k-points, 9 steps) and 25 s (560 k-points, 7 steps) on 16 vCPUs (AMD EPYC).", "r²SCAN+rVV10 single point with band energies (6 atoms, 288 k-points, bands at 372 k-points): 16 s on 16 vCPUs (AMD EPYC).", "r²SCAN+rVV10 single point with density of states (6 atoms, 135 k-points, 1,080-point k-mesh for the density of states): 11 s on 16 vCPUs (AMD EPYC).", "r²SCAN+rVV10+SOC single point with density of states (6 atoms, 135 k-points, 1,080-point k-mesh for the density of states): 29 s on 16 vCPUs (AMD EPYC).", "Together these used 32 vCPU-minutes."]}}